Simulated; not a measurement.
{"formula": "CaHfSiO5", "space_group": "C2/c", "property": "electronic permittivity and Born charges", "method": {"name": "HSE06 perturbation theory, with the ions held, on the structure from r²SCAN", "program": "dft", "known_error": "In our tests of HSE06 on 19 crystals without moments, the electronic permittivity was typically 2% from the measured one, and at worst 35% too low."}, "notes": ["The indices and the reflectance, at normal incidence, hold well below the gap and above the vibrations, and the polarisability is by Clausius and Mossotti's relation. A single permittivity is a mean over directions, and the single index and the reflectance follow from the mean electronic permittivity. The principal indices are listed lowest first, and the birefringence is their spread.", "Tensors have x along a and y in the plane of a and b, and a Born tensor is that of the atom at its site's listed position, with a row for each direction of the field. An element's sites are numbered in the structure's order.", "The values leave out spin–orbit coupling.", "The remaining notes are on the crystal's structure and ground state.", "The gap in r²SCAN is typically 20 to 30% too narrow, by our tests."], "caution": "Some of these results are doubtful; see the notes after them.", "values": {"electronic_permittivity": 3.2, "refractive_index": 1.79, "principal_refractive_indices": [1.756, 1.795, 1.814], "birefringence": 0.058, "reflectance_below_the_gap": 0.08, "electronic_polarisability_Å3_per_formula_unit": 10.2, "electronic_permittivity_tensor": [[3.09, 0, -0.04], [0, 3.22, 0], [-0.04, 0, 3.28]], "born_charges_e": [{"site": "Ca", "mean": 2.46, "tensor": [[2.41, 0, 0.12], [0, 2.81, 0], [0.13, 0, 2.15]]}, {"site": "Hf", "mean": 5.18, "tensor": [[4.86, 0.02, -0.56], [0.19, 4.7, 0.2], [-0.12, 0.64, 5.97]]}, {"site": "Si", "mean": 3.39, "tensor": [[3.2, 0, 0.46], [0, 3.74, 0], [-0.19, 0, 3.23]]}, {"site": "O1", "mean": -2.62, "tensor": [[-1.75, 0, 1.19], [0, -2.17, 0], [1.13, 0, -3.94]]}, {"site": "O2", "mean": -2.07, "tensor": [[-1.83, 0.28, 0.16], [0.19, -2.52, -0.67], [0.19, -0.66, -1.87]]}, {"site": "O3", "mean": -2.13, "tensor": [[-2.53, -0.54, -0.77], [-0.58, -2.01, -0.33], [-0.66, -0.37, -1.83]]}]}, "structure": {"cell": {"a": 6.738, "b": 8.904, "c": 7.367, "beta": 113.47}, "sites": [["Ca", "4e", 0, 0.3342, 0.25], ["Hf", "4a", 0, 0, 0], ["Si", "4e", 0, 0.6795, 0.25], ["O", "4e", 0, 0.0867, 0.25], ["O", "8f", 0.1064, 0.2141, 0.6302], ["O", "8f", 0.1753, 0.4345, 0.907]], "relaxed_in": "r²SCAN", "starting_structure": "a calculated one from the Alexandria database"}, "ground_state": {"method": "r²SCAN", "program": "dft", "energy_above_hull_meV_per_atom": 7, "magnetic_order": "none"}, "notes_on_the_results": {"notes": ["The structure's stability wasn't tested in HSE06. In r²SCAN a vibration at Γ is imaginary, at 51i cm⁻¹."]}, "run_times": {"this_property": ["HSE06 single point (16 atoms, 16 k-points): 10 s on 16 vCPUs (AMD EPYC).", "HSE06 DFPT permittivity and Born charges with their ground state (16 atoms, 16 k-points, further k-points of its own for the field's response): 54 s on 16 vCPUs (AMD EPYC).", "Together these used 17 vCPU-minutes."]}}